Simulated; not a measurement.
{"formula": "Ca2RhC2", "space_group": "P-3m1", "property": "optical response and colour of a metal", "method": {"name": "r²SCAN", "program": "dft", "known_error": "In our tests on 21 metals, its reflectance near 633 nm missed the measured one by 4 percentage points in the median, but by 19 to 28 in copper, TiN and AuAl₂, and in an earlier test by 38 in VN."}, "notes": ["The spectrum is that of independent particles, without local fields or spin–orbit coupling. The free electrons' damping isn't calculated, but taken as 0.1 eV. The transitions between bands are smeared by 0.1 eV, and their lifetimes, which would smooth peaks and dips, are left out.", "A reflectance is a flat surface's at normal incidence, and the colour is that of its mirror reflection in daylight. They and ε are means over polarisations. The film is free-standing and has that mean ε, and the sunlight is AM1.5G. The sphere is far smaller than the wavelength, and a value for a range is a mean over photon energy. The dip is the lowest clear local minimum from 390 to 750 nm, and its place is only rough.", "The lowest plasmon is taken as the first energy at which ε₁ rises through zero with an ε₂ under 2, or under 5 if that zero is sharp. The strongest peak of energy loss can lie far higher. Over 8 eV ε₁ often grazes zero, so the plasmon can be many eV wide, and another zero could have counted. Its energy hasn't been tested against measurement."], "structure": {"cell": {"a": 4.453, "c": 5.314}, "sites": [["Ca", "2d", "1/3", "2/3", 0.2497], ["Rh", "1a", 0, 0, 0], ["C", "2c", 0, 0, 0.3773]], "relaxed_in": "r²SCAN", "starting_structure": "a guess, made by putting other elements into another crystal's structure, and relaxing or resizing it with learned potentials"}, "values": {"unscreened_plasma_energy_of_free_electrons_eV": 3.31, "least_unscreened_plasma_energy_over_polarisations_eV": 2.23, "polarisation_of_plasmon_and_onset": "along c", "lowest_plasmon_eV": 10.09, "interband_onset_eV": 0.94, "reflectance_percent": {"450 nm": 38, "550 nm": 44, "633 nm": 32, "650 nm": 30}, "permittivity_at_633_nm": {"ε1": 6.8, "ε2": 9.8}, "dip_in_reflectance": {"wavelength_nm": 730, "reflectance_percent": 22}, "interband_ε2": {"0.5 eV": 6.2, "0.75 eV": 7.2, "1 eV": 12, "1.25 eV": 7.6, "1.5 eV": 5.3, "2 eV": 9.8, "3 eV": 5.0, "5 eV": 4.3}, "colour_CIELAB": {"L*": 71, "a*": -14, "b*": 3, "C*": 14}, "sunlight_absorbed_by_an_opaque_piece_percent": 60, "daylight_through_a_10_nm_film_percent": 34, "width_of_hyperbolic_range_eV": 0.0, "absorption_of_a_small_sphere_in_water_um2_per_um3": {"400 to 700 nm": 18, "700 to 1350 nm": 12}, "mean_interband_ε2_from_800_to_2500_nm": 8.0}, "ground_state": {"method": "r²SCAN", "program": "dft", "energy_above_hull_meV_per_atom": 0, "magnetic_order": "none"}, "notes_on_the_results": {"notes": ["The free electrons' plasma energy is 3.31 eV (2.2 across c and 4.8 along c). The plasmon is given for light polarised along c, where the crystal conducts best. That polarisation's ε₁ first rises through zero at 1.07 eV, but with an ε₂ of 5.5 that is too damped to count as a plasmon. The lowest zero that is sharp, or has little loss, is the plasmon at 10.09 eV.", "Up to 8 eV, the mean ε₂ of the transitions between bands has local peaks of 13 at 1.0 eV, 15 at 2.3 eV and 6.3 at 4.0 eV. For light polarised along c, the ε₂ of the transitions between bands first reaches 1 at 0.94 eV. A clear window, in which it stays under 1 just above the plasmon, is looked for only where the plasmon lies under 5 eV.", "At 633 nm, by axis, ε is 7.0 + 1.1i across c and 6.5 + 27i along c. Depending on the polarisation, it reflects 21% across c and 56% along c, a contrast of 35 points.", "Between 0.5 and 5 eV, a small sphere of it in water absorbs with its most prominent peak at 1.42 eV, where its cross-section for each volume is 20 μm² per μm³ and ε is −1.4 + 4.6i for the polarisation that absorbs most. By 5 eV that cross-section has risen further, to 58. The sphere's plasmon needs ε₁ near −3.5 and a small ε₂.", "From 2.12 eV to 3.52 eV, ε₁ is negative for one polarisation and positive for another, and that is the widest of several such stretches. But to count as hyperbolic it has to be larger in size than ε₂ in both, and no such range is 0.05 eV wide. Within that stretch it comes nearest at 3.02 eV, where ε is 3.2 + 4.7i across c and −3.9 + 5.7i along c.", "The remaining notes are on the crystal's structure and ground state.", "The crystal's relaxation began in space group C2/m with 5 atoms in the primitive cell, and ended within 0.03 Å of the higher symmetry of space group P-3m1."]}, "run_times": {"this_property": ["r²SCAN single point with independent-particle optics (5 atoms, 672 k-points, 43 empty bands, k·p interpolation between the k-points): 6.8 min on 4 vCPUs (AMD EPYC)."]}}